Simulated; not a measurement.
{"material": "amorphous Si₅₂H₂₅C₂₃ at 2.187 g/cm³", "nominal_atomic_percent": {"C": 23.0, "H": 25.0, "Si": 52.0}, "how_its_cells_were_made": "Learned potentials (NEPs) cooled 6 melts of about 120 atoms (starting temperature 2800 to 3100 K) at 6.1 to 27 K/ps, at the stated density. Of several coolings of each, the amorphous one of lowest energy was annealed by the learned potential PET-MAD. The amorphous ones were 1 from NEP89 and 5 from the NEP fitted to PBEsol. VASP, in r²SCAN+rVV10 without spin, then relaxed each glass's atoms at 0 K. Springs hindered gas molecules from forming while it was hot. The density is an input. So fast a quench leaves far more dangling bonds than a real film has, and the composition may really crystallise or unmix.", "remarks": ["Some of these results are doubtful; see the notes after them."], "cell": "Number 2 of 6. One cell's values scatter about the glass's.", "atoms_in_the_cell": {"C": 27, "H": 30, "Si": 62}, "structure": {"method": "A learned potential's quench, last relaxed in r²SCAN+rVV10 by our DFT code.", "cubic_cell_side_angstrom": 11.675, "positions_angstrom": {"C": [[7.92, 5.88, 3.47], [10.13, 5.93, 8.91], [7.06, 6.08, 8.27], [7.76, 11.03, 2.1], [9.38, 11.65, 7.3], [1.9, 3.64, 4.32], [5.53, 9.63, 3.77], [8.02, 11.49, 8.01], [8.75, 3.85, 6.81], [8.32, 2.61, 7.66], [10.18, 1.22, 9.95], [3.1, 7.91, 5.08], [3.85, 6.11, 7.32], [5.62, 1.82, 8.04], [5.04, 6.61, 2.95], [10.11, 9.62, 10.97], [9.29, 6.75, 6.19], [6.33, 7.48, 5.64], [10.9, 5.0, 4.47], [11.44, 8.09, 4.38], [7.1, 1.72, 10.6], [8.9, 9.62, 5.33], [2.5, 5.08, 4.46], [0.75, 6.66, 6.74], [7.06, 8.21, 1.49], [7.04, 0.45, 5.4], [8.57, 8.77, 4.05]], "H": [[4.36, 6.96, 2.15], [7.95, 8.27, 0.85], [7.05, 11.31, 1.31], [9.08, 9.94, 11.14], [7.13, 1.82, 1.67], [6.18, 1.93, 11.16], [10.08, 10.83, 7.54], [11.14, 0.69, 10.03], [9.82, 6.89, 9.36], [6.2, 8.49, 0.86], [10.08, 5.2, 9.73], [9.44, 0.59, 10.43], [7.84, 0.2, 2.78], [10.22, 8.58, 11.27], [7.94, 4.07, 6.1], [8.34, 8.31, 9.47], [10.78, 10.24, 11.57], [10.35, 9.73, 9.92], [9.32, 7.7, 6.75], [6.83, 1.19, 4.62], [7.54, 10.52, 7.86], [10.27, 2.14, 10.53], [8.1, 11.57, 9.1], [10.6, 9.73, 2.35], [8.73, 10.88, 1.63], [7.09, 0.65, 10.42], [9.64, 1.07, 1.16], [7.94, 1.97, 11.24], [1.36, 3.31, 5.21], [10.03, 7.42, 2.0]], "Si": [[10.18, 8.48, 3.06], [0.02, 2.81, 7.34], [1.28, 0.99, 6.85], [5.9, 10.61, 5.39], [1.24, 3.97, 8.96], [4.48, 10.63, 10.47], [10.5, 2.0, 1.95], [0.86, 4.91, 3.47], [0.24, 11.56, 5.02], [0.33, 6.08, 8.52], [4.15, 10.25, 2.6], [2.63, 2.16, 3.39], [5.19, 8.54, 9.83], [5.65, 4.23, 5.35], [4.27, 0.15, 0.88], [1.69, 7.2, 0.22], [10.28, 1.47, 4.31], [9.49, 4.93, 3.25], [7.6, 4.87, 0.41], [1.99, 11.05, 0.95], [3.19, 1.34, 5.59], [7.11, 1.2, 7.12], [4.47, 0.42, 8.61], [2.16, 0.64, 9.08], [3.47, 4.46, 8.2], [8.85, 11.54, 5.42], [7.21, 9.44, 2.88], [1.39, 8.03, 9.56], [1.64, 2.34, 10.75], [5.76, 6.07, 6.79], [8.84, 5.58, 7.57], [10.33, 3.52, 5.63], [2.36, 8.74, 1.81], [7.15, 9.01, 6.48], [3.77, 7.01, 10.86], [2.78, 9.1, 6.55], [9.86, 1.6, 8.14], [6.79, 6.47, 2.11], [10.85, 9.47, 5.61], [4.28, 3.23, 2.11], [6.68, 4.94, 9.81], [2.52, 6.31, 5.92], [1.62, 8.46, 3.97], [4.39, 4.86, 10.33], [7.14, 7.94, 8.67], [8.01, 7.1, 4.81], [6.6, 3.2, 1.8], [6.96, 2.76, 9.05], [3.99, 11.05, 6.55], [3.02, 3.77, 0.24], [11.03, 6.58, 5.47], [4.96, 7.91, 4.37], [1.05, 1.49, 1.36], [2.11, 10.27, 10.32], [1.94, 10.75, 3.5], [0.92, 5.05, 1.07], [10.09, 4.27, 1.11], [4.54, 2.81, 6.85], [4.21, 5.04, 3.62], [0.61, 8.59, 7.27], [7.42, 4.03, 3.82], [3.52, 7.68, 8.36]]}}, "density": {"method": "It's an input.", "g_per_cm3": 2.19}, "pressure": {"method": "The static pressure at that density, in r²SCAN+rVV10 by our DFT code.", "known_error": "It was within 1.5 GPa of VASP's in 19 films. It depends on the quench, and isn't a prediction of a deposited film's stress.", "gpa": -1.7}, "thermal_conductivity": {"method": "Calculated by the harmonic theory of Allen and Feldman, in r²SCAN+rVV10 without spin, by our plane-wave PAW DFT code. That relaxed the cell's atoms again at its volume, to 0.003 eV/Å, and found its force constants by perturbation theory, at 500 eV and the k-point (¼, ¼, ¼). They were interpolated to 4×4×4 wavevectors, with the long-ranged forces of the Born charges. A mode's diffusivity sums its couplings to the others by the heat flux, and we gave that sum's delta function a Gaussian's standard deviation of 1.3 meV, which is four spacings of the lower half of the modes. The modes have Bose–Einstein statistics, and the structure is frozen at every temperature. Anharmonicity, the long free paths of sound waves, any electrons' heat and a film's interfaces are left out.", "known_error": "It failed its check, and can read far too low. For 17 films of silicon nitride, silicon and carbon at room temperature, it gave a median 0.7 of the measured value, and 0.4 to 1.0 for eight in ten. It told them apart no better than one constant does. Hydrogenated silicon came out at a third of the measured value, and a bulk diamond-like carbon at under a tenth. Three carbon films read 0.8 to 1.5 at room temperature, and 0.4 to 0.9 at 100 K.", "cautions": ["Some of these results are doubtful; see the notes after them."], "at_300_k_w_per_m_k": 0.639, "along_x_y_and_z_at_300_k_w_per_m_k": [0.761, 0.622, 0.534], "by_temperature_w_per_m_k": {"100 K": 0.346, "150 K": 0.475, "200 K": 0.555, "250 K": 0.605, "300 K": 0.639, "400 K": 0.678, "500 K": 0.699, "600 K": 0.712}, "notes_on_the_results": {"cautions": ["In this cell, halving or doubling the Gaussian changes the value at 100 K by 16%."]}}, "dielectric_response": {"method": "Perturbation theory in r²SCAN+rVV10 by our DFT code, on a shifted 2×2×2 mesh, with the ions' part from the harmonic modes at Γ. One soft mode can dominate that part in a cell.", "known_error": "These weren't checked against measurements, and defect levels in a quenched cell's gap can inflate them. In 16 cells the electronic constant was a median 7% above that of a method in VASP, and the static one 11%.", "electronic_dielectric_constant": 12.3, "static_dielectric_constant": 14.4, "mean_born_charges_e": {"C": -2.02, "H": -0.08, "Si": 0.92}}, "notes_on_the_results": {"remarks": ["The cells together hold free molecules, which a real film might lose: 1 CH4."]}, "run_times": ["r²SCAN+rVV10 relaxation, perturbation theory with a field and Allen–Feldman sums in our DFT code (119 atoms): 962 s on 16 vCPUs (AMD EPYC)."]}